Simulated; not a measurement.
{"formula": "ZnS", "space_group": "P6_3mc", "property": "the electronic and static permittivities, Born charges and optical vibrations at Γ", "method": {"name": "a repeat of the dielectric response, starting from the crystal as relaxed in r²SCAN", "program": "VASP 6.6.1", "run_in": "r²SCAN", "the_first_calculation_was_run_in": "r²SCAN", "as_run": ["VASP calculated the response to a field from finite fields, and the vibrations at Γ from displacements in r²SCAN, for the crystal as our DFT code relaxed it."], "by_quantity": ["birefringence: r²SCAN, of the electrons alone, at long wavelengths; in size", "refractive index: r²SCAN, of the electrons alone, at long wavelengths"], "the_first_calculation_in_general": "Perturbation theory gives the electronic permittivity and, except in most magnets, the Born charges. Where it can't take the ground state's functional, another stands in. Harmonic vibrations give the ions' part. Against measurements, r²SCAN's electronic permittivity was typically 5% off (HSE06's 2%), at worst 31% high or 66% low, and the top frequency 3%. Across 120 crystals, r²SCAN's static permittivity was typically 4% off below 20, and 21% above. Our DFT code gives the electrons' response and force constants. A repeat uses VASP. Our own scripts take slopes where runs give only forces or Berry phases, impose symmetry and sum rules, find the modes, and apply Gonze and Lee's formulas.", "caveats": ["VASP's response to a field is on a fixed k-mesh, and unlike our DFT code's has no test of its own error."]}, "notes": ["VASP calculated the response to a field from finite fields, and the vibrations at Γ from displacements in r²SCAN, for the crystal as our DFT code relaxed it.", "VASP's response to a field is on a fixed k-mesh, and unlike our DFT code's has no test of its own error. We set its finite fields up to 2.5 times as strong as those from which VASP warns of tunnelling."], "values": {"electronic_permittivity": 5.31, "static_permittivity": 8.3, "refractive_index": 2.304, "birefringence": 0.03, "lowest_optical_vibration_at_Γ_in_cm⁻¹": 72, "highest_vibration_at_Γ_without_the_longitudinal_shift_in_cm⁻¹": 340, "highest_vibration_at_Γ_with_the_longitudinal_shift_in_cm⁻¹": 344}, "structure": {"cell": {"a": 3.806, "c": 6.245}, "sites": [["Zn", "2b", "1/3", "2/3", 0], ["S", "2b", "1/3", "2/3", 0.3743]], "relaxed_in": "r²SCAN", "starting_structure": "a measured one from the Crystallography Open Database"}, "notes_on_the_results": {"notes": ["Electronic permittivity ε∞, with the ions held: 5.26 in the plane of a and b and 5.40 along c, with a mean of 5.31. Well below the gap and above the vibrations, the mean gives a refractive index of 2.304, and the birefringence is 0.030, with the higher index for a field along c.", "Born charges in e, as means over directions: Zn +1.97, S −1.97. For a shift and a field along c they are +2.04 and −2.04.", "Static permittivity, with the ions free and the cell held: 8.16 in the plane of a and b and 8.69 along c, with a mean of 8.34. Of the 3.03 that the ions add to the mean, 1.93 comes from the vibration at 276 cm⁻¹ (kinetic energy 67% S and 33% Zn) and 1.10 from that at 271 cm⁻¹ (67% S and 33% Zn). The polar vibrations' mean frequency, weighted by what each adds and taken over inverse squares, is 274 cm⁻¹.", "Optical vibrations at Γ, without the longitudinal shift, in cm⁻¹: 72 (×2), 196, 271*, 276* (×2), 282 (×2), 340. Those marked * are infrared-active. The lowest one's kinetic energy is 75% Zn and 25% S, and the highest one's 97% S. With the field that a long polar wave brings, the highest frequency in any direction is 344 cm⁻¹, and that vibration's kinetic energy is 67% S and 33% Zn."]}, "run_times": {"this_calculation": ["VASP, r²SCAN finite-field permittivity and Born charges with their ground state (4 atoms, 144 k-points): 21 min on 16 vCPUs (AMD EPYC).", "VASP, r²SCAN forces in one displaced cell for Γ phonons, 4 runs (4 atoms, 245 k-points): 35 to 53 s each on 16 vCPUs (AMD EPYC), summing to 3.0 min.", "Together these used 6.3 vCPU-hours."]}}